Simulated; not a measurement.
{"formula": "Lu2Sn2O7", "space_group": "Fd-3m", "property": "point defect", "of": {"defect": "Sn vacancy"}, "method": {"name": "r²SCAN supercell at one k-point, searched from several starting structures in PBEsol, corrected for its size, and set against HSE06's band edges", "program": "VASP 6.6.1, with our DFT code for the band edges and the permittivity, and pydefect 0.10.1 for the correction", "known_error": "This sort of defect wasn't checked systematically, but donors' levels deeper than 0.1 eV were 0.4 eV from measured ones on average, and anion vacancies' 0.6 eV, and localised holes were up to 0.8 eV too deep; formation energies were 0.5 eV off for Schottky and Frenkel pairs, nearly all in halides, and a like calculation of neutral oxygen vacancies was 0.8 eV off."}, "notes": ["At a charge of −2 or above, the vacancy's holes can bond the anions around it in many ways. So further starting structures brought those anions together, or moved one towards the empty site. The most promising new structures, if any, were also relaxed in r²SCAN, and count where it finds them clearly lower. A still lower one isn't ruled out.", "The remaining notes are on the crystal's structure and ground state.", "The gap in r²SCAN is typically 20 to 30% too narrow, by our tests."], "values": {"host_band_gap_eV": 4.42, "stable_charges": null, "transition_levels": [{"charges": "+4/+3", "above_valence_band_eV": 0.57, "below_conduction_band_eV": 3.85}, {"charges": "+3/+2", "above_valence_band_eV": null, "below_conduction_band_eV": null}, {"charges": "+2/+1", "above_valence_band_eV": null, "below_conduction_band_eV": null}, {"charges": "+1/0", "above_valence_band_eV": 1.35, "below_conduction_band_eV": 3.07}, {"charges": "0/-1", "above_valence_band_eV": 1.93, "below_conduction_band_eV": 2.49}, {"charges": "-1/-2", "above_valence_band_eV": null, "below_conduction_band_eV": null}, {"charges": "-2/-3", "above_valence_band_eV": null, "below_conduction_band_eV": null}, {"charges": "-3/-4", "above_valence_band_eV": 2.43, "below_conduction_band_eV": 1.99, "kind": "hole localised at the defect"}], "formation_energy_with_fermi_level_at_valence_band_top_eV": {"+4": 2.12, "+3": 2.69, "+2": null, "+1": 5.3, "0": 6.66, "-1": 8.59, "-2": null, "-3": 12.64, "-4": 15.07}, "formation_energy_with_fermi_level_in_mid_gap_eV": null, "growth_for_these_energies": {"favours_the_defect": "most", "chemical_potentials_from_elements_at_0_K_eV": {"Sn": -3.51}, "in_equilibrium_with": ["O₂ gas at 1000 K and 1 bar", "solid Lu₂O₃ from the Materials Project"]}, "opposite_growth": {"chemical_potentials_from_elements_at_0_K_eV": {"Sn": 0.0}, "in_equilibrium_with": ["elemental Sn"], "adds_to_formation_energy_eV": 3.51}, "unpaired_electrons": {"+4": 2, "+3": 1, "+2": 0, "+1": 1, "0": 0, "-1": 1, "-2": 0, "-3": 1, "-4": 0}}, "structure": {"origin_choice": 2, "cell": {"a": 10.3}, "sites": [["Lu", "16c", 0, 0, 0], ["Sn", "16d", 0.5, 0.5, 0.5], ["O", "8a", 0.125, 0.125, 0.125], ["O", "48f", 0.4098, 0.125, 0.125]], "relaxed_in": "r²SCAN", "starting_structure": "a calculated one from the Materials Project"}, "ground_state": {"method": "r²SCAN", "program": "our DFT code", "energy_above_hull_meV_per_atom": 0, "magnetic_order": "none"}, "notes_on_the_results": {"notes": ["Charges from +4 to −4 were calculated, in a supercell of 88 atoms whose images lie 10.3 Å apart. There, at one mean-value k-point, away from Γ, VASP relaxed 64 defect structures with PBEsol, and then, with r²SCAN, the best at each charge that the defect held. A relaxation stops, often at its first step in the second functional, once it is predicted to gain under 4 meV more in the first or 8 meV in the second, and that gain is counted. One that runs out of steps may have up to 50 meV left. The size correction (after Kumagai and Oba) uses a static permittivity of 21.", "Aligned by the mean electrostatic potential, HSE06's valence-band top lies 0.72 eV below r²SCAN's, and its conduction-band bottom 0.21 eV above r²SCAN's, whose gap is 3.49 eV with the supercell's settings. These values leave out spin–orbit coupling, which narrows the ground state's gap by 0.02 eV. Unless it is said below, a deep level stays put while those edges move, so its depth changes by that edge's shift.", "The charges' crossing (−1/−4) lies 2.16 eV above the valence-band top. At the level (−3/−4) the hole is localised on a single O (one with 2 Lu and 1 Sn neighbours). Its energy is taken from the orbital that it empties, in the distorted cell with that orbital filled, since r²SCAN would spread it out, and moves with the valence-band top from r²SCAN to HSE06.", "At a charge of −4, its 6 nearest O (at first 2.04 Å away) move about 0.2 Å outwards. At a charge of −1, with one unpaired electron and 84% of the atoms' spin on two O, one O atom nearby moves 1.0 Å, and then has 1 O at 1.36 Å, while one other O atom moves 0.8 Å. At a charge of 0, one O atom nearby moves 1.7 Å towards the site, and then has 2 O at 1.45 Å. At a charge of +1, with one unpaired electron and 79% of the atoms' spin on four O, one O atom nearby moves 1.8 Å, into the empty site, and then has 2 O at 1.40 Å. At a charge of +3, with one unpaired electron and 87% of the atoms' spin on two O, one O atom nearby moves 1.8 Å, into the empty site, and then has 2 O at 1.45 Å, while one other O atom moves 1.3 Å, and 5 atoms have between them formed 3 O–O bonds of 1.34 to 1.46 Å. At a charge of −3 the defect has the localised hole. 67% of its orbital is on one O. The O's bond to Sn, of 2.00 Å, lengthens by 0.10 Å, and its 2 bonds to Lu, of 2.17 Å, lengthen by 0.14 Å.", "At a charge of −2 it or the atoms near it can rearrange, but the best such structure that was found misses being stable by 0.13 eV where it comes nearest: its 6 nearest O (at first 2.04 Å away) move by up to 0.6 Å outwards and 0.2 Å inwards, and two O have formed a bond of 1.47 Å.", "The following capture's numbers are only for information, and aren't settled, since the energy of one of its two charges isn't. At a charge of −1 the defect can capture an electron from the conduction-band bottom, which frees 2.26 eV. The atoms then move, by 7.6 amu^½ Å in mass-weighted distance, and give 1.31 eV to phonons, so the emission peaks at 0.95 eV. Of that relaxation, 0.35 eV is the correction for the cell's size, mostly for the ions' polarisation beyond it. The motion and its forces are only those within the cell. By the forces that set off that motion, the phonons' mean energy is 76 meV, and so the Huang–Rhys factor is 17. That makes the band 0.74 eV wide at half its height in the cold, and 0.78 eV at 300 K. The two states' parabolas cross 0.17 eV up, which is the classical barrier to capture without light. Any error in HSE06's gap passes into these energies. This capture is at the level (−1/−2), 2.16 eV above the valence-band top and 2.26 eV below the conduction-band bottom. That isn't among the levels above, since the state at a charge of −2 misses being stable by 0.13 eV where it comes nearest. In that state, its 6 nearest O (at first 2.04 Å away) move by up to 0.6 Å outwards and 0.2 Å inwards, and two O have formed a bond of 1.47 Å.", "The closed shell at a charge of +2 came out unstable beside a stable open one, from whose structure it wasn't started. So a lower form or spin of it may have been missed, and its energy and levels aren't settled. The closed shell at a charge of −2 came out unstable beside a stable open one, from whose structure it wasn't started. So a lower form or spin of it may have been missed, and its energy and levels aren't settled. That charge may be the lowest in mid-gap, so the energy there isn't settled. With the Fermi level at the conduction-band bottom, Lu on Sn's site and a distant vacancy of Lu together cost 2.0 eV less, so there this vacancy may turn into such a pair. By this method a hole also traps itself in the perfect crystal, by 0.39 eV, so no more than the rest of its depth binds it to the defect.", "These numbers aren't settled, and are only for information. The charges that came out stable are +4, +3, +1, 0, −1, −3 and −4. With the Fermi level at the valence-band top, the formation energy came out at 4.16 eV at a charge of +2 and 10.75 eV at −2. Counted from the valence-band top, the runs put the level (+3/+1) at 1.31 eV and the level (−1/−3) at 2.03 eV. In mid-gap the formation energy came out at 6.01 eV.", "O₂ is taken as no richer than at 1000 K and 1 bar, and all else is at 0 K. With the Fermi level less than 0.65 eV below the conduction-band bottom its energy is below zero, so it would form until it had pushed the Fermi level back.", "The size correction reaches 2.8 eV, so the energy at a charge of −4 is less sure. The level (+4/+3) lies inside r²SCAN's own valence band, and would leave the gap if it moved with that edge to HSE06's. Its structure at a charge of +4 and +2 isn't described here, and may differ by bonds that are broken or made. Only the nearest neighbours are listed, so longer bonds may be left out. HSE06 often makes so wide a gap too narrow, by a few tenths of an eV or, in the widest, by over 2 eV, so levels may lie further from one edge or both than is given, and one just inside the true gap may be missed. The edges' error also passes into the formation energies of charged states, and of those with a shallow or localised carrier."]}, "run_times": {"this_property": ["Our DFT code, r²SCAN single point (22 atoms, 4×4×4 k-mesh): 11 s on 4 vCPUs (AMD EPYC).", "Our DFT code, HSE06 single point (22 atoms, 3×3×3 k-mesh): 21 s on 16 vCPUs (AMD EPYC).", "Our DFT code, r²SCAN single point with band energies (22 atoms, 4×4×4 k-mesh, bands at 4 k-points): 11 s on 4 vCPUs (AMD EPYC).", "Our DFT code, r²SCAN DFPT Γ-point phonons, permittivity and Born charges with their ground state (22 atoms, 4×4×4 k-mesh, further k-points of its own for the field's response): 65 s on 16 vCPUs (AMD EPYC).", "pydefect, finite-size charge corrections, 74 runs: 2 to 6 s each on 4 vCPUs, summing to 3.3 min.", "Its runs, timed or not, include those on the perfect crystal, and any on an element, but not those behind its hull of competing phases."]}}